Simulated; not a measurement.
{"formula": "Cu2ZnIn2S5", "space_group": "Cm", "property": "vacancy", "of": {"defect": "Cu vacancy", "site": ["Cu", "2a", 0.1998, 0, 0.2017], "charge": 0}, "method": {"name": "r²SCAN supercell, relaxed in a fixed cell", "program": "dft", "known_error": "In 25 pure metals the vacancy's energy was 0.3 eV from the measured one on average and up to 1.1 eV off, and five vacancies other than O's in compounds with a gap were 0.2 to 1.1 eV too low; no alloy or metallic compound was checked, and of magnetic compounds only two oxides, whose O vacancies were 0.3 and 0.9 eV too high."}, "notes": ["It is in a supercell of 60 atoms that repeats every 11.0 Å.", "In the compound the chemical potential of Cu is at most its element's, and wherever it is lower, the vacancy costs less by as much.", "This functional tends to spread holes that may really be localised, with a distortion and a deep level, and no starting structure was made to localise a single one.", "Only the neutral defect was calculated, though in a crystal with a gap a charged one may cost less.", "An element's sites are numbered in the order in which the structure lists them.", "The remaining notes are on the crystal's structure and ground state.", "r²SCAN puts Cu's and Ag's filled d levels too high, so such a compound's gap is typically 0.6 to 1.1 eV too narrow, and can close."], "caution": "Some of these results are doubtful; see the notes after them.", "structure": {"cell": {"a": 20.263, "b": 3.91, "c": 5.477, "beta": 105.68}, "sites": [["Cu", "2a", 0, 0, 0], ["Cu", "2a", 0.1998, 0, 0.2017], ["Zn", "2a", 0.4062, 0, 0.4154], ["In", "2a", 0.5965, 0, 0.6031], ["In", "2a", 0.8025, 0, 0.8183], ["S", "2a", 0.1005, 0, 0.3269], ["S", "2a", 0.3004, 0, 0.5311], ["S", "2a", 0.4963, 0, 0.7749], ["S", "2a", 0.7001, 0, 0.98], ["S", "2a", 0.9073, 0, 0.1755]], "relaxed_in": "r²SCAN", "starting_structure": "a calculated one from the Materials Project"}, "values": {"formation_energy_with_its_atom_put_in_its_element_eV": 0.32, "the_same_with_no_atom_moved_eV": 0.47, "element_as": "fcc Cu (space group Fm-3m)", "change_of_net_moment_muB": null}, "ground_state": {"method": "r²SCAN", "program": "dft", "energy_above_hull_meV_per_atom": 12, "magnetic_order": "none"}, "notes_on_the_results": {"notes": ["Of the sites that DFT relaxed, the cheapest is Cu2.", "Relaxing moves the nearest atoms: 4 S by 0.03 Å inwards on average.", "It has a moment of 0.11 μB. This cell's electrons don't divide between the spins in whole numbers, as a lone defect's would, so its moment is unsure. The crystal's gap in r²SCAN is 0.32 eV, and the vacancy leaves 1.0 holes in the valence band or near it. Electrons or holes crowd the band of so small a cell, and an estimate of that, 0.29 eV, has been taken off the energy. Even so, the vacancy's energy can lie 0.5 eV from a lone one's.", "A learned potential (PET-OMat) gave DFT its first guesses, and found no other low minimum by pushing the atoms around this vacancy. Eight further starting structures for DFT had a new bond between two of the vacancy's anions. Those gave no clearly lower form. Also relaxed: Cu1, 0.30 eV higher (its largest move is In's 0.05 Å)."]}, "run_times": {"this_property": ["The learned potential PET-OMat, relaxations of a supercell with a vacancy (59 atoms, 2 defect positions): 31 s on 16 vCPUs (AMD EPYC).", "r²SCAN relaxation in a fixed cell, 14 runs (8 k-points): from 18 s to 93 s (both of those: 59 atoms, spin-polarised, 2 steps) on 16 vCPUs, summing to 11 min.", "r²SCAN relaxation in a fixed cell, 5 runs (59 atoms, 8 k-points, 8 steps): 1.7 to 3.5 min each on 4 vCPUs, summing to 11 min.", "r²SCAN relaxation in a fixed cell, 2 runs (59 atoms, 8 k-points): 5 s (spin-polarised, 2 steps) and 6 s (8 steps) on one H100 GPU.", "r²SCAN single point, 10 runs (59 atoms, spin-polarised): from 28 s (8 k-points) to 3.9 min (48 k-points) on 16 vCPUs, summing to 12 min.", "r²SCAN single point (59 atoms, 8 k-points, spin-polarised): 5 s on one H100 GPU.", "r²SCAN single point, 12 runs (59 atoms, 8 k-points, spin-polarised): 72 s to 3.5 min each on 4 vCPUs, summing to 27 min.", "r²SCAN single point, 2 runs (10 atoms): 10 s (48 k-points) and 39 s (288 k-points) on 4 vCPUs (Intel Xeon 6975P-C).", "Together these used 8.9 vCPU-hours and 16 s of an H100.", "Its runs, timed or not, include those on the perfect crystal, but not any shared ones behind its element's energy."]}}